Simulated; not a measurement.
{"formula": "Fr2Na2IrO4", "space_group": "C2/m", "property": "band gap", "method": {"name": "HSE06, without phonons or spin–orbit coupling", "program": "dft", "known_error": "In our one test on a magnet of a 4d or 5d metal HSE06's gap was about 2 eV wider than the measured one, and in 44 magnetic insulators of 3d metals it missed by 0.7 eV on average."}, "notes": ["Whether the gap is direct is judged in the zone of the magnetic cell, which is twice as large as the crystal's primitive cell and folds its bands.", "Spin–orbit coupling, which is left out, may change this gap.", "The remaining notes are on the crystal's structure and ground state.", "Nearly all the compounds of Fr from which the hull is built are copies of like elements' compounds, so a missing competing phase is likelier than usual.", "The magnetic orders were compared without spin–orbit coupling, which is strong on Ir, and can change which is lowest.", "r²SCAN can choose the wrong magnetic order, or give one to a crystal that really has none."], "caution": "The crystal's structure or ground state is in some doubt; see the notes after the results.", "values": {"band_gap_eV": 2.12, "gap_type": "direct", "least_direct_gap_eV": 2.12, "band_gap_with_spin_orbit_eV": null}, "structure": {"cell": {"a": 12.135, "b": 5.985, "c": 9.748, "beta": 104.57}, "sites": [["Fr", "4i", 0.1634, 0, 0.3623], ["Fr", "4i", 0.1717, 0, 0.7448], ["Na", "4i", 0.2842, 0, 0.0757], ["Na", "4i", 0.476, 0, 0.8443], ["Ir", "2a", 0, 0, 0], ["Ir", "2d", 0, 0.5, 0.5], ["O", "4i", 0.3781, 0, 0.592], ["O", "4i", 0.3961, 0, 0.3142], ["O", "8j", 0.1151, 0.227, 0.0256]], "relaxed_in": "r²SCAN", "starting_structure": "a guess, made by putting other elements into another crystal's structure, with its cell estimated from like compounds, by learned potentials and a fit to DFT's volumes"}, "ground_state": {"method": "r²SCAN", "program": "dft", "energy_above_hull_meV_per_atom": 6, "band_gap_eV": 0.82, "band_gap_with_spin_orbit_eV": 0.67, "magnetic_order": "antiferromagnetic"}, "notes_on_the_results": {"notes": ["HSE06 with spin–orbit coupling isn't set up here for magnets. The change that the coupling makes in r²SCAN would leave a gap of 1.97 eV, but what it does to this partly filled shell there needn't hold in HSE06.", "The remaining notes are on the crystal's structure and ground state.", "The ground state's band edges weren't searched for again with spin–orbit coupling, so its gap with that may be too wide."]}, "run_times": {"this_property": ["HSE06 single point with band energies (36 atoms, 8 k-points, bands at 3 k-points, spin-polarised): 87 s on 32 vCPUs (Intel Xeon)."]}}